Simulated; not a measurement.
{"formula": "Dy4NiGa12", "space_group": "Im-3m", "property": "electron–phonon coupling and superconductivity", "method": {"name": "Harmonic phonons and their coupling to the electrons by linear response in r²SCAN, without spin–orbit coupling, and then the isotropic Eliashberg equations, with an assumed μ* of 0.13, the conventional value (arXiv:cond-mat/9604124), which we take at the phonons' root mean square energy", "program": "our DFT code", "known_error": "In our tests on 39 superconductors it gave 0.3 to 5.5 times the measured transition temperature, and typically 1.3 times, on 20 its λ was typically 1.5 times the value inferred from experiment, and a few metals that hardly superconduct, or don't, got transitions of up to 12 K, but no crystal in those tests has 4f moments."}, "notes": ["The mesh of phonons stands for a supercell 15 Å wide. The electrons' smearing of 0.4 eV, with which the phonons were calculated, can hide a weak charge-density wave. For the sums over the Fermi surface, the phonons and their coupling were interpolated onto a much denser mesh.", "The 4f moments of Dy, which would break the pairs and could remove any transition, are left out.", "A transition temperature of zero means that none was found down to 0.1 K.", "The remaining notes are on the crystal's structure and ground state.", "Dy is calculated as trivalent, with its 4f electrons held in the core, so their moment and levels are left out. Its PAW file is pslibrary's, regenerated with an added f projector that was set by agreement with VASP."], "values": {"electron_phonon_coupling_lambda": 0.25, "lambda_by_the_element_that_moves": {"Dy": 0.08, "Ni": 0.01, "Ga": 0.17}, "three_lowest_branches_share_of_lambda_percent": 15, "most_strongly_coupled_share_of_the_zone_that_gives_half_of_lambda_percent": 44, "superconducting_temperature_without_4f_moments_K": 0.0, "superconducting_temperature_at_other_mu_star_without_4f_moments_K": {"0.10": 0, "0.16": 0}, "superconducting_temperature_anisotropic_without_4f_moments_K": 0.0, "sommerfeld_coefficient_with_phonon_enhancement_mJ_per_K2_per_mol_of_formula_units": 9.3, "states_of_both_spins_at_fermi_level_per_eV_per_atom": 0.18, "plasma_energy_eV": 3.4, "root_mean_square_fermi_speed_1e6_m_per_s": 0.66, "coupling_weighted_logarithmic_mean_phonon_energy_meV": 14, "coupling_weighted_root_mean_square_phonon_energy_meV": 16, "lambda_times_mean_square_phonon_energy_meV2": 65, "phonon_energy_below_which_half_of_lambda_lies_meV": 14, "highest_phonon_energy_meV": 26}, "structure": {"cell": {"a": 8.499}, "sites": [["Dy", "8c", 0.25, 0.25, 0.25], ["Ni", "2a", 0, 0, 0], ["Ga", "12d", 0.25, 0, 0.5], ["Ga", "12e", 0.2879, 0, 0]], "relaxed_in": "r²SCAN", "starting_structure": "a calculated one from the Materials Project"}, "ground_state": {"method": "r²SCAN", "program": "our DFT code", "energy_above_hull_meV_per_atom": 14, "magnetic_order_without_4f_moments": "none"}, "notes_on_the_results": {"notes": ["With an eighth of the points on the mesh for the Fermi surface, λ comes out within 1%. The full mesh's density of states is within 3% of the converged one. The phonons' own mesh wasn't refined."]}, "run_times": {"this_property": ["Our DFT code, r²SCAN single point, 2 runs (17 atoms): 9 s (3×3×3 k-mesh) and 30 s (7×7×7 k-mesh) on 4 vCPUs (Intel Xeon).", "Our DFT code, r²SCAN relaxation (17 atoms, 5×5×5 k-mesh, 2 steps): 4 s on 16 vCPUs (AMD EPYC).", "Our DFT code, r²SCAN DFPT electron–phonon coupling with its ground state, Boltzmann resistivity and Eliashberg equations (17 atoms, 4×4×4 k-mesh, 2×2×2 q-mesh, 12×12×12 fine k- and q-mesh): 54 min on 60 vCPUs (Intel Xeon).", "Together these used 54 vCPU-hours."]}}